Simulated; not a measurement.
{"formula": "BaIr2B2", "space_group": "I4/mmm", "property": "orbital make-up of the electronic states", "method": {"name": "r²SCAN, with Löwdin's projections of the states", "program": "our DFT code", "known_error": "In our tests on 61 crystals, our DFT code and VASP agreed within 0.05 eV on a centre and 1 point on a share nine times in ten, but another choice of orbitals often changes a share by 10 to 60% of itself, and typically moves a centre by 0.1 eV, or by 0.3 for an early metal's d and 0.7 for a metal's p."}, "notes": ["Our DFT code projects the states on free atoms' orbitals, made orthogonal by Löwdin's method, and our own script averages over energy, so counts and shares are approximate.", "A shell's centre is the mean energy of the middle 80% of its filled states, over all its element's atoms, and its marks are the means around their 10% and 90% points. Its count includes its share of the bonds, so a formally empty shell has one too.", "Energies are from the Fermi level, and states are counted down to −12 eV, or −17 for Ba 5p and B 2p. A shell may have gaps between its marks, so its centre is a mean and needn't be a level. Weight in a distant band can pull a mark far out, and the centre too.", "Densities of states are of both spins, and are converged to about 5%, except beside narrow peaks and in dips. Those at the Fermi level are averaged over about 0.1 eV, so beside a steep edge they take in its tail.", "The rest of the states lies in shells that aren't named, such as most elements' outer s, or in no orbital, as between the atoms. Most metals' empty p shells aren't projected on, so their neighbours' counts and shares take in part of that weight.", "The empty d shell of Ba is projected on for the shares, and not for the counts.", "The d shell of Ba is wide enough to take in part of the neighbours' states, so its weight at the Fermi level can be too high.", "These states are calculated without spin–orbit coupling, which would split Ba 5p and Ir 5d."], "values": {"filled_shells": {"Ba 5p": {"electrons_per_atom": 6.0, "centre_eV": -13.75, "lower_mark_eV": -14.1, "upper_mark_eV": -12.9}, "Ir 5d": {"electrons_per_atom": 7.9, "centre_eV": -3.85, "lower_mark_eV": -7.2, "upper_mark_eV": -1.4}, "B 2p": {"electrons_per_atom": 2.6, "centre_eV": -4.24, "lower_mark_eV": -7.4, "upper_mark_eV": -1.2}}, "states_at_the_fermi_level_per_eV_per_atom": 0.23, "mean_states_per_eV_per_atom_in_ranges_from_the_fermi_level": {"−1.5 to 0 eV": 0.4, "−0.3 to 0 eV": 0.24, "0 to 0.3 eV": 0.21, "0 to 1.5 eV": 0.28}, "shares_at_the_fermi_level_percent": {"Ir 5d": 33, "Ba 5d": 30, "B 2p": 27, "the rest": 10}, "states_at_the_fermi_level_per_eV_per_atom_of_its_element": {"Ba 5d": 0.34, "Ir 5d": 0.19, "B 2p": 0.15}}, "structure": {"cell": {"a": 3.936, "c": 11.465}, "sites": [["Ba", "2a", 0, 0, 0], ["Ir", "4d", 0, 0.5, 0.25], ["B", "4e", 0, 0, 0.3174]], "relaxed_in": "r²SCAN", "starting_structure": "a calculated one from the Materials Project"}, "ground_state": {"method": "r²SCAN", "program": "our DFT code", "energy_above_hull_meV_per_atom": 0, "magnetic_order": "none"}, "notes_on_the_results": {"notes": ["Within 1.5 eV of the Fermi level the density of states, per eV and atom and averaged over about 0.1 eV, is highest (0.66) at −0.90 eV. It stays above half of that from −1.13 to −0.53 eV. Within 1.5 eV of the Fermi level it is lowest (0.20) at +0.15 eV."]}, "run_times": {"this_property": ["Our DFT code, r²SCAN single point with density of states, 2 runs (5 atoms, 10×10×10 k-mesh, 18×18×18 k-mesh for the density of states): 5 to 7 s each on 16 vCPUs (AMD EPYC).", "Of these, the runs added for the analysis of the shells used 1.9 vCPU-minutes.", "Of these, the runs added for the analysis of the Fermi level used 80 vCPU-seconds."]}}